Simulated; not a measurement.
{"formula": "C8H6IN3", "space_group": "Pna2_1", "property": "electric field gradients and quadrupole couplings", "method": {"name": "r²SCAN+rVV10", "program": "dft", "known_error": "In our tests on 74 crystals, 83 quadrupole couplings of various elements lay typically 10% from the measured ones, and within 25% four times in five, though small ones can be far off."}, "notes": ["The gradients are for atoms at rest. Vzz is the tensor's principal value of largest size. A coupling is the size of eQVzz/h, for the isotope's tabulated quadrupole moment Q (Stone, IAEA, INDC(NDS)-0833, 2021). A site's number counts its element's sites in the structure's order.", "Spin–orbit coupling is left out, which can move the gradients at and beside I. In our tests it moved some heavy elements' by next to nothing, and Bi's in Bi₂Se₃ by over half.", "Our tests had no ²H, and no ¹⁴N in a molecule. Where water or a CH₃, NH₃ or NH₄ group turns, a measured coupling is an average, and can be far smaller.", "The remaining notes are on the crystal's structure and ground state.", "In a crystal of molecules, the gap in r²SCAN+rVV10 was typically 35 to 45% narrower than by G₀W₀ in our tests."], "values": {"sites": {"C1": {"Vzz_1e21_V_per_m2": -1.9, "asymmetry": 0.6}, "C2": {"Vzz_1e21_V_per_m2": -1.24, "asymmetry": 0.37}, "C3": {"Vzz_1e21_V_per_m2": 2.98, "asymmetry": 0.07}, "C4": {"Vzz_1e21_V_per_m2": 2.96, "asymmetry": 0.13}, "C5": {"Vzz_1e21_V_per_m2": -3.2, "asymmetry": 0.47}, "C6": {"Vzz_1e21_V_per_m2": 2.6, "asymmetry": 0.34}, "C7": {"Vzz_1e21_V_per_m2": 3.19, "asymmetry": 0.05}, "C8": {"Vzz_1e21_V_per_m2": 2.49, "asymmetry": 0.32}, "H1": {"Vzz_1e21_V_per_m2": 2.87, "asymmetry": 0.08, "isotope": "2H", "quadrupole_coupling_size_MHz": 0.198, "highest_NQR_line_MHz": 0.153}, "H2": {"Vzz_1e21_V_per_m2": 2.87, "asymmetry": 0.06, "isotope": "2H", "quadrupole_coupling_size_MHz": 0.199, "highest_NQR_line_MHz": 0.152}, "H3": {"Vzz_1e21_V_per_m2": 2.86, "asymmetry": 0.06, "isotope": "2H", "quadrupole_coupling_size_MHz": 0.198, "highest_NQR_line_MHz": 0.152}, "H4": {"Vzz_1e21_V_per_m2": 2.9, "asymmetry": 0.06, "isotope": "2H", "quadrupole_coupling_size_MHz": 0.201, "highest_NQR_line_MHz": 0.154}, "H5": {"Vzz_1e21_V_per_m2": 2.79, "asymmetry": 0.05, "isotope": "2H", "quadrupole_coupling_size_MHz": 0.193, "highest_NQR_line_MHz": 0.147}, "H6": {"Vzz_1e21_V_per_m2": 2.89, "asymmetry": 0.06, "isotope": "2H", "quadrupole_coupling_size_MHz": 0.2, "highest_NQR_line_MHz": 0.153}, "N1": {"Vzz_1e21_V_per_m2": -9.01, "asymmetry": 0.59, "isotope": "14N", "quadrupole_coupling_size_MHz": 4.45, "highest_NQR_line_MHz": 3.99}, "N2": {"Vzz_1e21_V_per_m2": -9.08, "asymmetry": 0.66, "isotope": "14N", "quadrupole_coupling_size_MHz": 4.49, "highest_NQR_line_MHz": 4.11}, "N3": {"Vzz_1e21_V_per_m2": -6.83, "asymmetry": 0.59, "isotope": "14N", "quadrupole_coupling_size_MHz": 3.38, "highest_NQR_line_MHz": 3.03}, "I": {"Vzz_1e21_V_per_m2": 121, "asymmetry": 0.05, "Vzz_axis": "towards a neighbouring C", "isotope": "127I", "quadrupole_coupling_size_MHz": 2013, "highest_NQR_line_MHz": 603}}}, "structure": {"cell": {"a": 15.124, "b": 4.217, "c": 13.268}, "sites": [["C", "4a", 0.0158, 0.0836, 0], ["C", "4a", 0.0382, 0.1499, 0.1001], ["C", "4a", 0.1629, 0.4483, 0.4067], ["C", "4a", 0.1817, 0.4245, 0.509], ["C", "4a", 0.1962, 0.5834, 0.9713], ["C", "4a", 0.2139, 0.606, 0.8686], ["C", "4a", 0.2153, 0.2892, 0.3368], ["C", "4a", 0.2476, 0.7416, 0.0423], ["H", "4a", 0.0361, 0.0635, 0.4696], ["H", "4a", 0.1077, 0.5904, 0.3807], ["H", "4a", 0.1415, 0.549, 0.5639], ["H", "4a", 0.1731, 0.479, 0.8152], ["H", "4a", 0.2001, 0.3064, 0.2572], ["H", "4a", 0.2323, 0.7208, 0.1216], ["N", "4a", 0.0718, 0.2395, 0.9406], ["N", "4a", 0.1075, 0.3446, 0.1014], ["N", "4a", 0.1251, 0.391, 0.0042], ["I", "4a", 0.0205, 0.0145, 0.7305]], "relaxed_in": "r²SCAN+rVV10", "starting_structure": "a measured one from the Crystallography Open Database"}, "ground_state": {"method": "r²SCAN+rVV10", "program": "dft", "energy_above_hull_meV_per_atom": 351, "magnetic_order": "none"}, "notes_on_the_results": {"notes": ["Among the atoms of I, Vzz lies along 4 different directions.", "By Löwdin's projections, I's p orbital along the axis of Vzz holds 1.02 electrons, and the two across it 1.94 each on average. These counts move charge from anions to cations, so they compare only between sites with like neighbours, and to about 0.03 electron. In our tests such counts followed large changes of a gradient, but not always those of about 10%."]}, "run_times": {"this_property": ["r²SCAN+rVV10 single point with electric field gradients (72 atoms, 60 k-points): 53 s on 16 vCPUs (AMD EPYC).", "r²SCAN+rVV10 single point (72 atoms, 60 k-points): 74 s on 16 vCPUs (Intel Xeon).", "Together these used 34 vCPU-minutes."]}}